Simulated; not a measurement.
{"formula": "Sc2RuIn", "space_group": "P4/mmm", "property": "surface energy and work function", "of": {"face": "(0 0 1)", "terminations": ["In, with Sc at 2.05 Å beneath it as cut", "Sc, with Ru at 1.51 Å beneath it as cut"]}, "method": {"name": "r²SCAN on a slab", "program": "dft", "known_error": "In our r²SCAN tests, work functions were 0.2 eV too low on average and up to 0.7 (37 faces of 16 crystals), and five elements' mean surface energies within 21% of measurement; compounds' are untested."}, "notes": ["The surface stress is rough: in our test on one face of a metal, it went from 0.8 to 1.9 N/m with the mesh and the thickness.", "The cut breaks 36.8 Sc–In (3.10 Å) bonds per nm², for the two new faces together.", "The slab's two sides differ, so its energy and stress are their means, and any pair of numbers is in the order of the terminations.", "The slab is bare and stoichiometric. A learned potential (PET-OMat) chose its cut and starting positions, from which r²SCAN relaxed it, with its middle held. A reconstruction may have been missed, and no other thickness was tried."], "caution": "Some of these results are doubtful; see the notes after them.", "values": {"mean_surface_energy_J_per_m2": 1.15, "work_function_eV": [3.82, 2.92], "mean_tensile_surface_stress_averaged_over_directions_N_per_m": 1.5, "outer_atoms_move_out_from_slab_middle_A": [{"In": -0.05}, {"Sc": -0.04}]}, "structure": {"cell": {"a": 3.297, "c": 7.112}, "sites": [["Sc", "2g", 0, 0, 0.2118], ["Ru", "1c", 0.5, 0.5, 0], ["In", "1d", 0.5, 0.5, 0.5]], "relaxed_in": "r²SCAN", "starting_structure": "a measured one from the Crystallography Open Database", "slab": {"atoms": 8, "thickness_A": 14.2, "surface_cell": {"a": 3.3, "b": 3.3, "gamma": 90.0}}}, "ground_state": {"method": "r²SCAN", "program": "dft", "energy_above_hull_meV_per_atom": 0, "magnetic_order": "none"}, "notes_on_the_results": {"notes": ["The final run, on a finer mesh than the relaxation's, leaves forces of up to 0.11 eV/Å, so the moves are rough."]}, "run_times": {"this_property": ["The learned potential PET-OMat, first guess at the structure, which DFT may not use (4 atoms): 11 s on 4 vCPUs (AMD EPYC).", "The learned potential PET-OMat, screening and relaxations of candidate slabs, 3 runs (at most 112 atoms): from 24 s (1 face) to 89 s (14 faces) on 16 vCPUs, summing to 2.4 min.", "r²SCAN relaxation in a fixed cell (8 atoms, 121 k-points, cell with vacuum, 4 steps): 23 s on 4 vCPUs (AMD EPYC).", "r²SCAN relaxation in a fixed cell, 5 runs (cell with vacuum): from 31 s (20 atoms, 66 k-points, 4 steps) to 85 s (40 atoms, 33 k-points, 7 steps) on 16 vCPUs (AMD EPYC), summing to 4.9 min.", "r²SCAN single point, 6 runs: from 12 s (4 atoms, 2,890 k-points) to 50 s (8 atoms, 1,496 k-points) on 4 vCPUs (AMD EPYC), summing to 2.9 min.", "r²SCAN single point, 6 runs: from 15 s (8 atoms, 1,386 k-points) to 70 s (40 atoms, 68 k-points, cell with vacuum) on 16 vCPUs (AMD EPYC), summing to 4.6 min.", "Together these used 3.4 vCPU-hours.", "These runs were for 6 cuts of its faces together."]}}